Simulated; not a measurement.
{"series": "Films of NiB (space group Cmcm) with diffuse faces", "what_changes": "the face and the current's direction", "about": "These values are gathered from the members' own records, and the series may have further members that aren't given here. A pair of members is compared in the methods that have both. The methods disagree on it if two put it in opposite orders, each by more than any stated margin, and it's otherwise too close to tell if one is within that margin. Signs are counted likewise. A percentage is null where the mean size is within the margin. Agreement between methods doesn't show that they're right.", "quantities": [{"quantity": "the resistivity at 10 nm and 295 K, in µΩ cm", "methods_and_checks": ["Plane-wave PAW DFT, on perfect crystals, each at its functional's own 0 K lattice. Each film or square line is a flawless single crystal at 295 K, with the bulk's bands, and with walls that are assumed to scatter every electron diffusely. Grain boundaries, liners, surface states and confinement are left out, so the narrowest widths only show that model's limit. It's solved in the relaxation-time approximation, in which each state takes the transport time of the nearest patch of the Fermi surface in the bulk's full Boltzmann solution for scattering by phonons. A mean is over 192 evenly spread orientations, as for long grains in series. This model passed its lab check on elemental metals' films. With diffuse faces the main method differed from 16 measured rises in resistivity of thin single-crystal films, of 6 elemental metals and nearly all from one laboratory, by 39% on average (12 too low), where our limit for passing is 50%, and gave about half of the one magnet's. It differed from 12 less certain values by a factor of 1.5 on average. An earlier study of this model missed a stricter limit on more films. Lines are unchecked. No compound has a firm check. The indices count a conventional cell whose a, b and c are 2.92, 7.31 and 2.96 Å."], "members": [{"member": "(001), with the current along [100]", "r²SCAN": 22.2, "PBEsol": 23.1, "RPBE": 24.5}, {"member": "(001), with the current at right angles to [100]", "r²SCAN": 18.0, "PBEsol": 18.6, "RPBE": 19.5}, {"member": "(100), with the current along [001]", "r²SCAN": 12.0, "PBEsol": 12.0, "RPBE": 13.5}, {"member": "(100), with the current at right angles to [001]", "r²SCAN": 14.4, "PBEsol": 14.8, "RPBE": 16.0}, {"member": "(010), with the current along [100]", "r²SCAN": 17.3, "PBEsol": 17.9, "RPBE": 19.4}, {"member": "(010), with the current at right angles to [100]", "r²SCAN": 12.9, "PBEsol": 13.0, "RPBE": 14.6}, {"member": "(110), with the current along [001]", "r²SCAN": 12.4, "PBEsol": 12.4, "RPBE": 13.9}, {"member": "(110), with the current at right angles to [001]", "r²SCAN": 14.5, "PBEsol": 15.0, "RPBE": 16.1}, {"member": "(101), with the current along [10-1]", "r²SCAN": 13.5, "PBEsol": 13.8, "RPBE": 15.3}, {"member": "(101), with the current at right angles to [10-1]", "r²SCAN": 15.6, "PBEsol": 16.1, "RPBE": 17.1}, {"member": "(011), with the current along [100]", "r²SCAN": 21.4, "PBEsol": 22.2, "RPBE": 23.5}, {"member": "(011), with the current at right angles to [100]", "r²SCAN": 14.9, "PBEsol": 15.4, "RPBE": 16.3}, {"member": "(111), with the current along [1-10]", "r²SCAN": 15.9, "PBEsol": 16.4, "RPBE": 17.5}, {"member": "(111), with the current at right angles to [1-10]", "r²SCAN": 13.2, "PBEsol": 13.5, "RPBE": 15.0}], "agreement": {"margin": 0.2, "all methods": {"on_each_member's_sign": {"agree": 14, "disagree": 0}, "on_each_pair's_order": {"agree": 88, "disagree": 0, "too_close_to_tell": 3}}, "PBEsol against r²SCAN": {"on_each_member's_sign": {"agree": 14, "disagree": 0}, "on_each_pair's_order": {"agree": 90, "disagree": 0, "too_close_to_tell": 1}, "mean_difference": 0.429, "mean_absolute_difference_as_percent_of_the_mean_size": 2.7, "mean_absolute_difference_in_changes_between_members_as_percent_of_their_mean_size": 8.8}, "RPBE against r²SCAN": {"on_each_member's_sign": {"agree": 14, "disagree": 0}, "on_each_pair's_order": {"agree": 88, "disagree": 0, "too_close_to_tell": 3}, "mean_difference": 1.71, "mean_absolute_difference_as_percent_of_the_mean_size": 11.0, "mean_absolute_difference_in_changes_between_members_as_percent_of_their_mean_size": 8.6}}}]}